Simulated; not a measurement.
{"formula": "Sr2Ni3CuSn4", "space_group": "P-4m2", "property": "optical response and colour of a metal", "method": {"name": "r²SCAN", "program": "dft", "known_error": "In our tests on 21 metals, its reflectance near 633 nm missed the measured one by 4 percentage points in the median, but by 19 to 28 in copper, TiN and AuAl₂, and in an earlier test by 38 in VN."}, "notes": ["The spectrum is that of independent particles, without local fields or spin–orbit coupling. The free electrons' damping isn't calculated, but taken as 0.1 eV. The transitions between bands are smeared by 0.1 eV, and their lifetimes, which would smooth peaks and dips, are left out.", "A reflectance is a flat surface's at normal incidence, and the colour is that of its mirror reflection in daylight. They and ε are means over polarisations. The film is free-standing and has that mean ε, and the sunlight is AM1.5G. The sphere is far smaller than the wavelength, and a value for a range is a mean over photon energy.", "The lowest plasmon is taken as the first energy at which ε₁ rises through zero with an ε₂ under 2, or under 5 if that zero is sharp. The strongest peak of energy loss can lie far higher. Over 8 eV ε₁ often grazes zero, so the plasmon can be many eV wide, and another zero could have counted. Its energy hasn't been tested against measurement."], "structure": {"cell": {"a": 4.503, "c": 10.352}, "sites": [["Sr", "2g", 0, 0.5, 0.2436], ["Ni", "1a", 0, 0, 0], ["Ni", "2g", 0, 0.5, 0.6253], ["Cu", "1b", 0.5, 0.5, 0], ["Sn", "1c", 0.5, 0.5, 0.5], ["Sn", "1d", 0, 0, 0.5], ["Sn", "2g", 0, 0.5, 0.875]], "relaxed_in": "r²SCAN", "starting_structure": "a calculated one from the Alexandria database"}, "values": {"unscreened_plasma_energy_of_free_electrons_eV": 4.56, "least_unscreened_plasma_energy_over_polarisations_eV": 3.71, "polarisation_of_plasmon_and_onset": "across c", "lowest_plasmon_eV": 12.71, "interband_onset_eV": null, "reflectance_percent": {"450 nm": 40, "550 nm": 47, "633 nm": 55, "650 nm": 57}, "permittivity_at_633_nm": {"ε1": -4.9, "ε2": 9.8}, "interband_ε2": {"0.5 eV": 71, "0.75 eV": 39, "1 eV": 26, "1.25 eV": 19, "1.5 eV": 17, "2 eV": 9.4, "3 eV": 8.0, "5 eV": 6.1}, "plasmonic_quality_−ε1/ε2_at_633_nm": 0.5, "colour_CIELAB": {"L*": 75, "a*": 3, "b*": 8, "C*": 9}, "sunlight_absorbed_by_an_opaque_piece_percent": 39, "daylight_through_a_10_nm_film_percent": 42, "width_of_hyperbolic_range_eV": 0.0, "absorption_of_a_small_sphere_in_water_um2_per_um3": {"400 to 700 nm": 27, "700 to 1350 nm": 6.4}, "mean_interband_ε2_from_800_to_2500_nm": 30}, "ground_state": {"method": "r²SCAN", "program": "dft", "energy_above_hull_meV_per_atom": 34, "magnetic_order": "none"}, "notes_on_the_results": {"notes": ["The free electrons' plasma energy is 4.56 eV (4.9 across c and 3.7 along c). The plasmon is given for light polarised across c, where the crystal conducts best. That polarisation's ε₁ first rises through zero at 2.71 eV, but with an ε₂ of 9.8 that is too damped to count as a plasmon. The lowest zero that is sharp, or has little loss, is the plasmon at 12.71 eV.", "Up to 8 eV, the mean ε₂ of the transitions between bands has a local peak of 10 at 3.8 eV. For light polarised across c, the ε₂ of the transitions between bands is already over 1 at 0.3 eV, the lowest energy that is looked at, so no onset is given. A clear window, in which it stays under 1 just above the plasmon, is looked for only where the plasmon lies under 5 eV.", "At 633 nm, depending on the polarisation, it reflects 52% across c and 62% along c, a contrast of 9 points by the unrounded values.", "Between 0.5 and 5 eV, a small sphere of it in water absorbs with its most prominent peak at 3.11 eV, where its cross-section for each volume is 33 μm² per μm³ and ε is 0.65 + 5.1i for the polarisation that absorbs most. By 5 eV that cross-section has risen further, to 78. The sphere's plasmon needs ε₁ near −3.5 and a small ε₂.", "From 3.69 eV to 4.27 eV, ε₁ is negative for one polarisation and positive for another, and that is the widest of several such stretches. But to count as hyperbolic it has to be larger in size than ε₂ in both, and no such range is 0.05 eV wide. Within that stretch it comes nearest at 4.08 eV, where ε is −1.4 + 9.8i across c and 0.49 + 8.5i along c."]}, "run_times": {"this_property": ["r²SCAN single point with independent-particle optics (10 atoms, 294 k-points, 147-point k-mesh for the optics, 163 bands, k·p interpolation between the k-points): 2.2 min on 4 vCPUs (AMD EPYC)."]}}